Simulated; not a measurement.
{"formula": "ZrMnFe", "space_group": "Amm2", "property": "Bader charges", "method": {"name": "r²SCAN, with Bader's analysis of the density", "program": "our DFT code", "known_error": "In our tests on over 100 crystals, our DFT code's and VASP's mean charges of an element differed by 0.01 e in the median, and by about 0.3 e at most, in perchlorates, where our DFT code's match a calculation with all the electrons."}, "notes": ["Sites are numbered by element in the order of the structure's list, and are given only where an element's atoms differ by 0.05 e or more.", "A Bader charge is not an oxidation state: in a salt it's usually smaller, and in an alloy it also counts how the atoms share the space.", "Our own script averages the atoms' charges, and gives any maximum of the density on a bond between two like atoms of a non-metal or metalloid to those atoms.", "Electrons between the atoms, as in an electride, count as an atom's unless the density has a maximum there.", "The remaining notes are on the crystal's structure and ground state.", "r²SCAN puts the magnetic metals Cr, Fe and Co too low in energy beside many of their compounds, so one that has been made can seem unstable, most of all where that element is among its competing phases.", "r²SCAN can give a metal moments that are too large, or that the real one lacks, and can choose the wrong order.", "r²SCAN's large moments on Mn made several metals' volumes over 5% too large in our tests."], "caution": "The crystal's structure or ground state is in some doubt; see the notes after the results.", "values": {"mean_charges_e": {"Zr": 1.24, "Mn": -0.51, "Fe": -0.73}, "charges_of_unlike_sites_e": {"Mn1": -0.54, "Mn2": -0.41, "Mn3": -0.54, "Fe1": -0.76, "Fe2": -0.7}, "mean_basin_volumes_Å3": {"Zr": 15.3, "Mn": 15.8, "Fe": 15.9}}, "structure": {"cell": {"a": 8.276, "b": 5.062, "c": 8.956}, "sites": [["Zr", "4c", 0.1929, 0, 0], ["Zr", "4c", 0.3164, 0, 0.3341], ["Mn", "2a", 0, 0, 0.4936], ["Mn", "2b", 0.5, 0, 0.8351], ["Mn", "4d", 0, 0.2485, 0.2452], ["Fe", "4c", 0.254, 0, 0.665], ["Fe", "4e", 0.5, 0.249, 0.5851]], "relaxed_in": "r²SCAN", "starting_structure": "a calculated one from the Materials Project"}, "ground_state": {"method": "r²SCAN", "program": "our DFT code", "energy_above_hull_meV_per_atom": 43, "magnetic_order": "ferrimagnetic"}, "notes_on_the_results": {"notes": ["The remaining notes are on the crystal's structure and ground state.", "In its magnetic order, a distortion strains the crystal by up to 1.0% and shifts atoms by up to 0.05 Å, which is averaged out in the structure that is given."]}, "run_times": {"this_property": ["Our DFT code, r²SCAN single point with Bader charges (12 atoms, 480 k-points, spin-polarised): 2.1 min on 16 vCPUs (AMD EPYC)."]}}